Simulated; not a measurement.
{"formula": "C16H16ClNO4", "space_group": "Cc", "property": "spin–orbit splittings at the band edges", "method": {"name": "r²SCAN with spin–orbit coupling", "program": "dft", "known_error": "In our tests on 11 semiconductors with no atom heavier than tellurium, r²SCAN's split-off energies were typically 5% under the measured ones (in Carrier and Wei, arXiv:cond-mat/0403409), while its gaps are usually too narrow, and its spin splittings have had only one test against measurement (Sakano et al., arXiv:1205.3005)."}, "notes": ["The bands, and so the gap, were made self-consistent with spin–orbit coupling, with no atom moved.", "Coordinates of k are in the reciprocal axes of the conventional cell.", "The remaining notes are on the crystal's structure and ground state.", "In a crystal of molecules, the gap in r²SCAN+rVV10 was typically 35 to 45% narrower than by G₀W₀ in our tests."], "values": {"r²SCAN_gap_without_the_coupling_eV": 3.2, "r²SCAN_gap_with_the_coupling_eV": 3.2, "valence_top_at": "near k = (0.54, 0.96, −0.42)", "conduction_bottom_at": "near k = (0.15, 0.02, 0.4)", "valence_spin_splitting_meV": 1, "conduction_spin_splitting_meV": 0}, "structure": {"cell": {"a": 9.145, "b": 25.448, "c": 6.933, "beta": 111.34}, "sites": [["C", "4a", 0, 0.0474, 0], ["C", "4a", -0.0075, 0.3973, 0.7584], ["C", "4a", -0.0087, 0.3526, 0.8731], ["C", "4a", 0.0536, 0.1504, 0.1468], ["C", "4a", 0.0496, 0.2449, 0.0765], ["C", "4a", 0.0852, 0.1075, 0.2801], ["C", "4a", 0.0858, 0.201, 0.2282], ["C", "4a", 0.1329, 0.4238, 0.7943], ["C", "4a", 0.131, 0.334, 0.0208], ["C", "4a", 0.1445, 0.1156, 0.4947], ["C", "4a", 0.1478, 0.2095, 0.4417], ["C", "4a", 0.1762, 0.1665, 0.5753], ["C", "4a", 0.272, 0.4064, 0.9435], ["C", "4a", 0.2709, 0.3612, 0.0545], ["C", "4a", 0.3137, 0.0479, 0.6662], ["C", "4a", 0.2986, 0.2194, 0.869], ["H", "4a", 0.0083, 0.1453, -0.019], ["H", "4a", 0.0742, 0.0647, 0.9237], ["H", "4a", 0.1709, 0.249, 0.5027], ["H", "4a", 0.2418, 0.2839, 0.2629], ["H", "4a", 0.209, 0.25, 0.8272], ["H", "4a", 0.3142, 0.0137, 0.7605], ["H", "4a", 0.3244, 0.0356, 0.5214], ["H", "4a", 0.3469, 0.2144, 0.0363], ["H", "4a", 0.3802, 0.4276, 0.9711], ["H", "4a", 0.3798, 0.3461, 0.1657], ["H", "4a", 0.4111, 0.074, 0.7502], ["H", "4a", 0.3921, 0.2303, 0.8142], ["H", "4a", 0.3808, 0.437, 0.4321], ["H", "4a", 0.3844, 0.0889, 0.1412], ["H", "4a", 0.3821, 0.1676, 0.3474], ["H", "4a", 0.4986, 0.495, 0.4822], ["O", "4a", 0.0632, 0.0568, 0.2185], ["O", "4a", 0.1664, 0.0741, 0.6263], ["O", "4a", 0.2336, 0.1698, 0.7843], ["O", "4a", 0.4478, 0.2594, 0.4016], ["N", "4a", 0.1378, 0.2891, 0.1421], ["Cl", "4a", 0.1372, 0.4792, 0.6494]], "relaxed_in": "r²SCAN+rVV10", "starting_structure": "a measured one from the Crystallography Open Database"}, "ground_state": {"method": "r²SCAN+rVV10", "program": "dft", "energy_above_hull_meV_per_atom": 265, "magnetic_order": "none"}, "notes_on_the_results": {"notes": ["Without the coupling, neither edge is a threefold level that lies clear of the other bands, so no split-off energy is given.", "Spins at the valence edge: the band's two branches lie 1.1 meV apart. The edge lies 0.149 Å⁻¹ from the zone-boundary point k = (0.5, 0.5, −0.5), where time reversal makes them meet, and 9.2 meV higher than the band there. That is more than the splitting, so the edge has been moved by something else, and no linear coefficient describes it.", "Spins at the conduction edge: the band's two branches lie within 1 meV of each other. The edge lies 0.118 Å⁻¹ from the zone-boundary point k = (0, 0, 0.5), where time reversal makes them meet, and 14 meV lower than the band there. That is more than the splitting, so the edge has been moved by something else, and no linear coefficient describes it."]}, "run_times": {"this_property": ["r²SCAN single point, 2 runs (76 atoms): 19 s (15 k-points) and 37 s (48 k-points) on 16 vCPUs (Intel Xeon).", "r²SCAN single point with band energies, 2 runs (76 atoms, 15 k-points): 72 s (bands at 66 k-points) and 80 s (bands at 55 k-points) on 16 vCPUs (Intel Xeon).", "r²SCAN+SOC single point with band energies (76 atoms, 15 k-points, with a search for the band edges over many further k-points): 4.8 min on 16 vCPUs (Intel Xeon).", "Together these used 2.2 vCPU-hours."]}}